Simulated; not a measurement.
{"formula": "Sc4PdAg3", "space_group": "P4/mmm", "property": "vacancy", "of": {"defect": "Ag vacancy", "site": ["Ag", "2h", 0.5, 0.5, 0.246], "charge": 0}, "method": {"name": "r²SCAN supercell, relaxed in a fixed cell", "program": "dft", "known_error": "In 25 pure metals the vacancy's energy was 0.3 eV from the measured one on average and up to 1.1 eV off; no alloy or metallic compound was checked, and of magnetic compounds only two oxides, whose O vacancies were 0.3 and 0.9 eV too high."}, "notes": ["It is in a supercell of 64 atoms that repeats every 9.5 Å.", "In the compound the chemical potential of Ag is at most its element's, and wherever it is lower, the vacancy costs less by as much.", "An element's sites are numbered in the order in which the structure lists them."], "structure": {"cell": {"a": 3.371, "c": 13.652}, "sites": [["Sc", "2g", 0, 0, 0.1168], ["Sc", "2g", 0, 0, 0.3724], ["Pd", "1c", 0.5, 0.5, 0], ["Ag", "1d", 0.5, 0.5, 0.5], ["Ag", "2h", 0.5, 0.5, 0.246]], "relaxed_in": "r²SCAN", "starting_structure": "a calculated one from the Alexandria database"}, "values": {"formation_energy_with_its_atom_put_in_its_element_eV": 1.39, "the_same_with_no_atom_moved_eV": 1.47, "element_as": "fcc Ag (space group Fm-3m)", "change_of_net_moment_muB": 0.0}, "ground_state": {"method": "r²SCAN", "program": "dft", "energy_above_hull_meV_per_atom": 3, "magnetic_order": "none"}, "notes_on_the_results": {"notes": ["Of the sites that DFT relaxed, the cheapest is Ag2.", "Relaxing moves the nearest atoms: 8 Sc by 0.06 Å inwards; 1 Pd by 0.04 Å outwards; 5 Ag by 0.04 Å outwards on average.", "A learned potential (PET-OMat) gave DFT its first guesses, and found no other low minimum by pushing the atoms around this vacancy. Also relaxed: Ag1, 0.03 eV higher (its largest move is Sc's 0.06 Å)."]}, "run_times": {"this_property": ["The learned potential PET-OMat, relaxations of a supercell with a vacancy (63 atoms, 2 defect positions): 58 s on 16 vCPUs (AMD EPYC).", "r²SCAN relaxation in a fixed cell, 3 runs (18 k-points, 4 steps): from 34 s (63 atoms) to 51 s (64 atoms) on 16 vCPUs (AMD EPYC), summing to 2.1 min.", "r²SCAN single point, 8 runs (63 atoms): from 19 s (18 k-points) to 2.1 min (18 k-points, spin-polarised) on 16 vCPUs, summing to 8.3 min.", "r²SCAN single point, 2 runs (8 atoms): 6 s (144 k-points) and 14 s (864 k-points) on 4 vCPUs (Intel Xeon).", "Together these used 3.1 vCPU-hours.", "Its runs, timed or not, include those on the perfect crystal, but not any shared ones behind its element's energy."]}}